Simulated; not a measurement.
{"formula": "PuOs2", "space_group": "Fd-3m", "property": "magnetic ground state among collinear orders", "method": {"name": "r²SCAN", "program": "our DFT code", "known_error": "On compounds of Ce, Yb and the actinides in our tests, it told rightly whether a magnet has a net moment or is an antiferromagnet in 29 of 41, and gave moments to 30 of 43 that have no magnetic order."}, "notes": ["The moments are spins alone, and a site's is that within a sphere whose radius is about 0.4 of its atom's shortest bond.", "The values with spin–orbit coupling rest on a further run, with no atom moved and the spins started along c. All the others leave it out. A small change in an actinide's spin doesn't show that the coupling matters little.", "The polarisation is averaged over about 0.1 eV.", "A real form can lie above another if it is made at high pressure or temperature. DFT can also misrank two forms, as r²SCAN puts rutile above anatase, and hcp Co above bcc.", "A partly filled 5f shell has several states in r²SCAN, and a calculation can end in one that is up to 0.1 eV per atom above the lowest, with another gap and another ranking of the magnetic orders. In our tests, r²SCAN's volumes for metals with moments on plutonium ran from 6% too small to 10% too large.", "The moments on plutonium are the spins alone, without the orbital moment, which opposes the spin and is usually as large or larger. The real moments on plutonium, and their order, may be quite different, and in many such metals they vanish. With five 5f electrons plutonium's real moment is about 1 μB at most, and with six it is zero, so a larger spin here doesn't mean a larger real moment.", "The fillings of the 5f orbitals in these states weren't compared, so some of the difference between them may not be a coupling of the spins.", "DFT can miss strong correlation in the 5f bands of plutonium, so the real states at the Fermi level may be quite different.", "r²SCAN can give a metal moments that are too large, or that the real one lacks, and can choose the wrong order."], "caution": "Some of these results are doubtful; see the notes after them.", "structure": {"origin_choice": 2, "cell": {"a": 7.564}, "sites": [["Pu", "8a", 0.125, 0.125, 0.125], ["Os", "16d", 0.5, 0.5, 0.5]], "relaxed_in": "r²SCAN", "starting_structure": "a measured one from the Crystallography Open Database"}, "values": {"magnetic_order": "ferrimagnetic", "kind_of_order_is_decided_in_this_method": true, "net_moment_μB_per_formula_unit": 4.03, "magnetisation_T": 0.87, "site_moments_μB": {"Pu": 4.74, "Os": -0.54}, "spin_polarisation_at_fermi_level_percent": 53, "with_spin_orbit": {"sizes_of_spin_moments_μB": {"Pu": 4.46, "Os": 0.47}, "net_spin_moment_μB_per_formula_unit": 3.88}, "without_it_on_the_same_k_points": {"sizes_of_spin_moments_μB": {"Pu": 4.75, "Os": 0.55}, "net_spin_moment_μB_per_formula_unit": 4.0}, "list_of_orders": [{"order": "parallel spins on Pu with Os opposed", "energy_meV_per_magnetic_atom": 0}, {"order": "spins opposed in 3/4 of the Pu–Pu pairs at 3.28 Å and 1/4 at 6.27 Å", "energy_meV_per_magnetic_atom": 93}, {"order": "spins opposed in all of the Pu–Pu pairs at 3.28 Å and all at 6.27 Å", "energy_meV_per_magnetic_atom": 96}, {"order": "spins opposed in 3/4 of the Pu–Pu pairs at 3.28 Å and 5/12 at 6.27 Å", "energy_meV_per_magnetic_atom": 104}]}, "ground_state": {"method": "r²SCAN", "program": "our DFT code", "energy_above_hull_meV_per_atom": 44}, "repeats": [{"of": "relaxation and ground state", "report": ["VASP relaxed PuOs₂ again in r²SCAN, from our DFT code's structure but with its own starting spins, with VASP's own PAW files and energies of the elements. Our DFT code's values are in brackets.", "It has space group Fd-3m, with a = 7.558 Å (7.564 Å).", "Formation energy: −0.166 eV per atom (−0.151).", "Volume: 17.99 Å³ per atom (18.03).", "Gap: 0.00 eV (0.00).", "Net moment: 3.92 μB per formula unit (4.03).", "Largest site moment: 4.70 μB (4.74).", "Magnetism: ferrimagnetic, with a net moment of 3.92 μB per formula unit (μ₀M = 0.846 T). The moments within atomic spheres, whose radii are about 0.4 of each atom's shortest bond and so grow with it, are Pu 4.70, Os −0.57 μB.", "This is the lowest state found from seven collinear starts. On the structure relaxed from parallel spins, rougher runs with fewer k-points give the states these energies in meV per Pu, by the share of Pu–Pu pairs that are opposed: parallel on Pu with Os opposed, 0; 3/4 at 3.27 Å and 1/4 at 6.27 Å, +92; all at 3.27 Å and all at 6.27 Å, +97; 3/4 at 3.27 Å and 5/12 at 6.27 Å, +105. With each relaxed and with the full k-points, the best other state whose large spins aren't parallel lies 90 meV per Pu higher. The list leaves out further states, from +126 up.", "The fillings of the 5f orbitals in these states weren't compared, so some of the difference between them may not be a coupling of the spins. A test from parallel spins can end in the filling that they have here, and so can't rule that out."], "run_times": {"this_calculation": ["VASP, r²SCAN single point, 7 runs (6 atoms, spin-polarised): from 2.7 min (4×4×4 k-mesh, light settings) to 8.1 min (432 k-points) on 4 vCPUs, summing to 36 min.", "VASP, r²SCAN single point, 5 runs (spin-polarised): from 9.2 min (12 atoms, 256 k-points, light settings) to 41 min (24 atoms, 108 k-points, light settings) on 16 vCPUs, summing to 1.8 h.", "The learned potential PET-OMat, finite-difference Hessian to precondition DFT's relaxation, 2 runs: 10 s (6 atoms) and 11 s (12 atoms) on 4 vCPUs (AMD EPYC).", "VASP, r²SCAN relaxation (6 atoms, 6×6×6 k-mesh, spin-polarised, 2 steps): 10 min on 4 vCPUs (AMD EPYC).", "VASP, r²SCAN relaxation (12 atoms, 108 k-points, spin-polarised, 3 steps): 21 min on 16 vCPUs (Intel Xeon).", "VASP, r²SCAN single point with band energies (6 atoms, 432 k-points, bands at 45 k-points, spin-polarised): 3.2 min on 16 vCPUs (AMD EPYC).", "Together these used 38 vCPU-hours."]}}], "notes_on_the_results": {"notes": ["By their coarse meshes of k-points, the list's energies can be several meV off.", "The crystal lies 44 meV per atom above another structure of this formula, in space group P6_3/mmc.", "This is the lowest state found from seven collinear starts. The list's distances and energies, per Pu, are from rougher runs with fewer k-points, on the structure relaxed from parallel spins. With the two compared states relaxed and with the full k-points, the best other state whose large spins aren't parallel lies 60 meV per Pu higher. The list leaves out further states, from +125 up.", "Spin–orbit coupling takes the ground state's density of states at the Fermi level from 1.88 to 1.48 per eV per atom. So large a change may come from a sharp peak, and is then unreliable."]}}